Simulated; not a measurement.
{"formula": "ZnSnP2", "space_group": "I-42d", "property": "the electronic and static permittivities, Born charges and optical vibrations at Γ", "method": {"name": "the dielectric response, starting from the crystal as relaxed in r²SCAN+D3", "program": "our DFT code", "run_in": "r²SCAN+D3", "as_run": ["Our DFT code calculated the response to a field and the vibrations at Γ by perturbation theory in r²SCAN+D3, for the relaxed crystal. The k-mesh may be coarse for the vibrations. It wasn't refined further, since a small error in their forces would change the static permittivity by under 4%."], "by_quantity": ["birefringence: r²SCAN+D3, of the electrons alone, at long wavelengths; in size", "refractive index: r²SCAN+D3, of the electrons alone, at long wavelengths"], "in_general": "Perturbation theory gives the electronic permittivity and, except in most magnets, the Born charges. Where it can't take the ground state's functional, another stands in. Harmonic vibrations give the ions' part. Against measurements, r²SCAN's electronic permittivity was typically 5% off (HSE06's 2%), at worst 31% high or 66% low, and the top frequency 3%. Across 120 crystals, r²SCAN's static permittivity was typically 4% off below 20, and 21% above. Our DFT code gives the electrons' response and force constants. A repeat uses VASP. Our own scripts take slopes where runs give only forces or Berry phases, impose symmetry and sum rules, find the modes, and apply Gonze and Lee's formulas.", "caveats": ["In our tests r²SCAN's ε∞ was 7% above measurement in GaAs, but 29% in Cu₂O, whose band edge has d states."]}, "caution": "Some of these results are doubtful; see the notes after them.", "values": {"electronic_permittivity": 10.47, "static_permittivity": 12.6, "refractive_index": 3.235, "birefringence": 0.002, "lowest_optical_vibration_at_Γ_in_cm⁻¹": 85, "highest_vibration_at_Γ_without_the_longitudinal_shift_in_cm⁻¹": 363, "highest_vibration_at_Γ_with_the_longitudinal_shift_in_cm⁻¹": 366}, "structure": {"cell": {"a": 5.623, "c": 11.263}, "sites": [["Zn", "4a", 0, 0, 0], ["Sn", "4b", 0, 0, 0.5], ["P", "8d", 0.2278, 0.25, 0.125]], "relaxed_in": "r²SCAN+D3", "starting_structure": "a calculated one from the Materials Project"}, "notes_on_the_results": {"notes": ["Our DFT code calculated the response to a field and the vibrations at Γ by perturbation theory in r²SCAN+D3, for the relaxed crystal. The k-mesh may be coarse for the vibrations. It wasn't refined further, since a small error in their forces would change the static permittivity by under 4%.", "Electronic permittivity ε∞, with the ions held: 10.46 in the plane of a and b and 10.47 along c, with a mean of 10.47. Well below the gap and above the vibrations, the mean gives a refractive index of 3.235, and the birefringence is 0.002, with the higher index for a field along c. In r²SCAN+D3, whose gaps are usually too narrow, the least direct gap is only 1.33 eV, so the index and the figures that follow from it may be too large. In our tests r²SCAN's ε∞ was 7% above measurement in GaAs, but 29% in Cu₂O, whose band edge has d states.", "Born charges in e, as means over directions: Zn +1.68, Sn +2.58, P −2.13.", "Static permittivity, with the ions free and the cell held: 12.5 in the plane of a and b and 12.8 along c, with a mean of 12.6. Of the 2.16 that the ions add to the mean, 0.86 comes from the vibration at 318 cm⁻¹ (kinetic energy 77% P and 19% Zn), 0.70 from that at 321 cm⁻¹ (73% P and 18% Zn) and 0.36 from that at 331 cm⁻¹ (81% P and 13% Sn). The polar vibrations' mean frequency, weighted by what each adds and taken over inverse squares, is 323 cm⁻¹. That leaves out those under 318 cm⁻¹, which together add only 0.09.", "Optical vibrations at Γ, without the longitudinal shift, in cm⁻¹: 85* (×2), 102*, 106, 118* (×2), 178* (×2), 206, 308, 311, 318* (×2), 321*, 331* (×2), 342* (×2), 344, 360, 363*. Those marked * are infrared-active. The lowest one's kinetic energy is 48% Sn, 35% Zn and 16% P, and the highest one's 89% P. With the field that a long polar wave brings, the highest frequency in any direction is 366 cm⁻¹, and that vibration's kinetic energy is 87% P and 13% Sn."], "on_the_method": {"caveats": ["In r²SCAN+D3, whose gaps are usually too narrow, the least direct gap is only 1.33 eV, so the index and the figures that follow from it may be too large."]}}, "run_times": {"this_calculation": ["Our DFT code, r²SCAN+D3 DFPT Γ-point phonons, permittivity and Born charges with their ground state (8 atoms, 147 k-points, 1,560-point non-uniform k-mesh for the field's response in a reduced basis): 6.7 min on 16 vCPUs (AMD EPYC)."]}}